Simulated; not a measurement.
{"material": "amorphous Ge₁₆Te₅₀S₃₄", "nominal_atomic_percent": {"Ge": 16.0, "S": 34.0, "Te": 50.0}, "how_its_cells_were_made": "A learned potential (a NEP) cooled 6 melts of about 100 atoms (starting temperature 1200 K) at 0.7 K/ps, under 0.3 GPa, and another, PET-MAD, annealed them. VASP, in r²SCAN+rVV10 without spin, then relaxed each glass's atoms and volume at 0 K. The melts were cooled under a load, which was chosen to bring six trial glasses near their measured densities. So fast a quench leaves more disorder than a real glass has, and the composition may really crystallise or unmix.", "caution": "Some of these results are doubtful; see the notes after them.", "cell": "Number 3 of 6. One cell's values scatter about the glass's.", "atoms_in_the_cell": {"Ge": 16, "S": 34, "Te": 50}, "structure": {"method": "A learned potential's quench, last relaxed in r²SCAN+rVV10 by our DFT code.", "cubic_cell_side_angstrom": 14.776, "positions_angstrom": {"Ge": [[4.27, 6.91, 1.1], [11.7, 11.96, 1.06], [1.0, 0.68, 12.43], [8.95, 10.91, 14.43], [8.79, 1.82, 14.43], [7.03, 1.73, 2.43], [11.15, 12.92, 12.67], [8.96, 11.43, 3.03], [3.81, 0.19, 2.85], [2.18, 8.96, 1.4], [10.08, 1.43, 11.83], [14.33, 12.66, 13.87], [8.67, 11.31, 6.51], [7.0, 9.01, 1.7], [4.25, 11.65, 2.11], [2.82, 13.54, 14.52]], "S": [[1.98, 14.42, 1.62], [1.6, 11.94, 13.51], [10.86, 2.26, 13.76], [8.11, 0.7, 12.6], [3.21, 1.58, 4.39], [2.92, 7.39, 2.83], [7.4, 9.32, 14.3], [3.75, 8.69, 14.6], [4.61, 13.1, 3.76], [7.24, 3.87, 1.75], [4.73, 12.41, 0.06], [2.11, 11.01, 2.26], [8.89, 0.82, 1.61], [8.81, 9.19, 3.03], [11.11, 13.79, 14.7], [7.26, 3.45, 14.51], [3.15, 0.44, 13.07], [7.11, 1.56, 4.58], [8.02, 12.54, 4.73], [5.26, 0.94, 1.31], [0.14, 8.47, 0.67], [9.24, 11.74, 12.37], [3.66, 5.04, 0.11], [5.52, 10.05, 2.98], [13.89, 12.0, 1.2], [11.07, 12.18, 3.17], [9.53, 12.63, 8.14], [10.92, 10.06, 0.24], [8.06, 12.3, 1.18], [14.22, 0.1, 13.92], [11.31, 14.46, 11.07], [12.99, 11.65, 12.39], [6.45, 6.85, 1.67], [0.48, 14.26, 10.65]], "Te": [[2.17, 7.42, 9.77], [0.73, 10.67, 9.09], [13.72, 2.91, 1.69], [0.46, 1.07, 6.33], [13.2, 12.07, 8.61], [13.3, 6.96, 11.91], [8.93, 0.11, 7.65], [10.57, 9.61, 6.08], [6.43, 12.54, 10.66], [2.98, 9.62, 5.68], [10.9, 6.3, 0.89], [3.74, 12.16, 10.19], [5.63, 9.96, 11.43], [8.61, 4.55, 5.61], [4.65, 3.38, 7.61], [4.83, 0.65, 7.03], [4.07, 5.66, 10.67], [5.31, 6.78, 5.53], [12.38, 6.65, 3.19], [12.71, 0.92, 7.36], [12.89, 5.24, 14.08], [13.6, 4.94, 6.18], [10.14, 8.83, 9.4], [7.98, 7.14, 6.3], [3.11, 3.1, 10.08], [0.42, 3.24, 12.28], [0.54, 13.29, 5.19], [13.12, 0.57, 3.08], [13.62, 2.82, 10.05], [0.7, 3.99, 8.16], [7.53, 6.48, 12.0], [0.92, 8.41, 12.02], [12.7, 11.5, 5.98], [6.66, 0.58, 9.17], [5.98, 4.02, 4.84], [0.75, 4.58, 2.9], [12.76, 8.14, 8.7], [10.06, 7.52, 11.92], [7.54, 4.36, 10.16], [11.57, 5.81, 7.78], [6.32, 10.27, 7.07], [2.44, 14.58, 9.18], [6.66, 8.56, 9.23], [11.25, 1.22, 4.91], [10.1, 3.41, 10.09], [3.23, 3.64, 2.13], [0.97, 7.73, 6.05], [2.35, 11.98, 7.07], [13.6, 9.03, 2.65], [2.65, 5.44, 6.18]]}}, "density": {"method": "The volume that VASP's r²SCAN+rVV10 gave after the learned potential's quench.", "known_error": "It was about 4% under the measured density in 32 chalcogenide glasses and films.", "g_per_cm3": 4.44}, "thermal_conductivity": {"method": "Calculated by the harmonic theory of Allen and Feldman, in r²SCAN+rVV10 without spin, by our plane-wave PAW DFT code. That relaxed the cell's atoms again at its volume, to 0.003 eV/Å, and found its force constants by perturbation theory, at 300 eV and Γ. They were interpolated to 4×4×4 wavevectors. The long-ranged forces of the Born charges are left out in this cell, where the filled and empty levels at that k-point, which may be a defect's, lie within 0.5 eV, and the levels there are smeared by 0.05 eV. A mode's diffusivity sums its couplings to the others by the heat flux, and we gave that sum's delta function a Gaussian's standard deviation of 0.41 meV, which is four spacings of the lower half of the modes. The modes have Bose–Einstein statistics, and the structure is frozen at every temperature. Anharmonicity, the long free paths of sound waves, any electrons' heat and a film's interfaces are left out.", "known_error": "It usually reads low, and it failed its check on changes. For about 35 chalcogenide glasses and films at room temperature, it gave a median of about 0.75 of the measured value, and 0.6 to 1.15 for eight in ten. Most bulk selenides read about 0.7, as did Ge₂Sb₂Te₅, the best-measured film, while one laboratory's films and two Te-rich glasses mostly read high. It followed the changes among bulk Ge–Ga–Se glasses, but among like tellurides it did worse than assuming none. Other temperatures are unchecked, and many such glasses soften or crystallise below 600 K.", "at_300_k_w_per_m_k": 0.131, "along_x_y_and_z_at_300_k_w_per_m_k": [0.161, 0.134, 0.098], "by_temperature_w_per_m_k": {"100 K": 0.116, "150 K": 0.124, "200 K": 0.128, "250 K": 0.13, "300 K": 0.131, "400 K": 0.132, "500 K": 0.133, "600 K": 0.133}}, "notes_on_the_results": {"caution": ["Some or all of this glass's cells have partly unmixed, into domains about as wide as a cell. So the values can depend on the cell's size, and needn't be a uniform glass's. "]}, "run_times": ["r²SCAN+rVV10 relaxation, perturbation theory and Allen–Feldman sums in our DFT code (100 atoms): 786 s on 16 vCPUs (AMD EPYC)."]}